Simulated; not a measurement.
{"formula": "Cu2ScGaO4", "space_group": "P-3m1", "property": "effective masses", "method": {"name": "r²SCAN without spin–orbit coupling or phonons, as the bare bands' conductivity masses, averaged over each edge's carriers at 300 K", "program": "The DFT code and BoltzTraP2 26.3.1"}, "notes": ["A carrier's mass is the harmonic mean over directions.", "The distance to the next band is the least at one k-point, among the states within 0.1 eV of the edge.", "Coordinates of k are in the reciprocal axes of the conventional cell.", "The remaining notes are on the crystal's structure and ground state.", "r²SCAN binds monovalent Cu in oxides too weakly against divalent Cu and the metal, by about 0.1 eV for each Cu atom in our test against measurement. So it makes Cu₂O unstable against CuO and Cu, though the real one is stable.", "r²SCAN puts Cu's and Ag's filled d levels too high, so such a compound's gap is typically 0.8 to 1.5 eV too narrow, and can close."], "caution": "Some of these results are doubtful; see the notes after them.", "values": {"electron_mass_mₑ": 0.52, "electron_masses_by_direction_mₑ": {"in the ab plane": 0.49, "along c": 0.59}, "electron_density_of_states_mass_mₑ": 0.51, "effective_density_of_conduction_states_at_300_K_per_cm3": 9e+18, "conduction_bottom_at": "Γ", "distance_to_the_next_conduction_band_eV": 2.0, "hole_mass_mₑ": 2.5, "hole_masses_by_direction_mₑ": {"in the ab plane": 1.9, "along c": 7.1}, "hole_density_of_states_mass_mₑ": 15, "effective_density_of_valence_states_at_300_K_per_cm3": 1.4e+21, "valence_top_at": "near k = (0.38, 0.23, 0.5)", "distance_to_the_next_valence_band_eV": 0.0}, "structure": {"cell": {"a": 3.092, "c": 11.411}, "sites": [["Cu", "2d", "1/3", "2/3", 0.2538], ["Sc", "1a", 0, 0, 0], ["Ga", "1b", 0, 0, 0.5], ["O", "2d", "1/3", "2/3", 0.0937], ["O", "2d", "1/3", "2/3", 0.4154]], "relaxed_in": "r²SCAN", "starting_structure": "a calculated one from the Open Quantum Materials Database"}, "ground_state": {"method": "r²SCAN", "program": "dft", "energy_above_hull_meV_per_atom": 38, "magnetic_order": "none"}, "notes_on_the_results": {"notes": ["HSE06 puts the valence top at H, so the holes' masses may differ from these.", "The gap of these bands, 1.39 eV, is well under HSE06's with spin–orbit coupling, 2.51, so their edges may be other states than the real ones, or have other shapes."], "on_the_method": {"known_error": "These bands' gap is far from HSE06's, which our tests don't cover, and a light band's mass can then be off by a factor of two or more."}}, "run_times": {"this_property": ["r²SCAN single point with band energies, 4 runs (8 atoms, 144 k-points): from 7 s (bands at 1 k-point) to 15 s (bands at 263 k-points) on 4 vCPUs (AMD EPYC), summing to 46 s.", "r²SCAN single point with band energies, 2 runs (8 atoms, 144 k-points, bands at 320 k-points): 7 to 10 s each on 16 vCPUs (AMD EPYC).", "BoltzTraP2, band interpolation and Boltzmann transport (8 atoms, 3 bands, 550 irreducible k-points): 9 s on 4 vCPUs (Intel Xeon).", "Together these used 8.2 vCPU-minutes."]}}